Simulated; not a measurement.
{"series": "recombinative desorption, as the face changes (reaction: H* + H* → H₂(g); crystal: Ge; cover of the other sites: none)", "what_changes": "the face", "about": "These values are gathered from the members' own records, and the series may have further members that aren't given here. A pair of members is compared in the methods that have both. The methods disagree on it if two put it in opposite orders, each by more than any stated margin, and it's otherwise too close to tell if one is within that margin. Signs are counted likewise. A percentage is null where the mean size is within the margin. Agreement between methods doesn't show that they're right.", "quantities": [{"quantity": "the reaction energy, in eV", "methods_and_checks": ["Plane-wave PAW DFT on slabs in the DFT code, with no zero-point terms. A learned potential proposed the structures, r²SCAN+rVV10 converged them, and any other method is a single point on those. This sort of step missed our check against measurements. Against 6 measured barriers to the desorption of H₂ from Si, Ge and diamond, and of HCl and HBr from Ge, with zero-point terms added and the lowest of our mechanisms for each, r²SCAN+rVV10 was off by 0.33 eV on average (15% of their mean size), and too high in 4. On the same structures the error was 0.34 eV (15%) in HSE06-D3(BJ), 0.43 eV (19%) in rev-vdW-DF2, 0.49 eV (21%) in RPBE. Of 8 differences over 0.3 eV between those cases, r²SCAN+rVV10 had the right sign in 8, and was off by 0.63 eV (39%) on average. Most of the references rest on desorption peaks with an assumed prefactor, and are uncertain by about 15%. The largest misses, on diamond, are each for one mechanism. RPBE has no dispersion term, so can put a state that dispersion binds, as it does a large adsorbed molecule, far too high. The methods' agreement is therefore also counted without it."], "members": [{"member": "(001)-2×1, at the two atoms of one dimer (Ge–H and Ge–H)", "note": "Its own record lists a doubt.", "r²SCAN+rVV10": 1.23, "HSE06-D3(BJ)": 1.2, "rev-vdW-DF2": 0.82, "RPBE": 0.68}, {"member": "(111)-2×2 with adatoms, at an adatom and the nearest rest atom (Ge–H and Ge–H)", "note": "Its own record lists a doubt.", "r²SCAN+rVV10": 0.56, "HSE06-D3(BJ)": 0.66, "rev-vdW-DF2": 0.19, "RPBE": 0.15}], "agreement": {"margin": 0.03, "all methods but RPBE": {"on_each_member's_sign": {"agree": 2, "disagree": 0}, "on_each_pair's_order": {"agree": 1, "disagree": 0}}, "all methods": {"on_each_member's_sign": {"agree": 2, "disagree": 0}, "on_each_pair's_order": {"agree": 1, "disagree": 0}}, "HSE06-D3(BJ) against r²SCAN+rVV10": {"on_each_member's_sign": {"agree": 2, "disagree": 0}, "on_each_pair's_order": {"agree": 1, "disagree": 0}, "mean_difference": 0.035, "mean_absolute_difference_as_percent_of_the_mean_size": 7.3, "mean_absolute_difference_in_changes_between_members_as_percent_of_their_mean_size": 19.4}, "rev-vdW-DF2 against r²SCAN+rVV10": {"on_each_member's_sign": {"agree": 2, "disagree": 0}, "on_each_pair's_order": {"agree": 1, "disagree": 0}, "mean_difference": -0.39, "mean_absolute_difference_as_percent_of_the_mean_size": 43.6, "mean_absolute_difference_in_changes_between_members_as_percent_of_their_mean_size": 6.0}, "RPBE against r²SCAN+rVV10": {"on_each_member's_sign": {"agree": 2, "disagree": 0}, "on_each_pair's_order": {"agree": 1, "disagree": 0}, "mean_difference": -0.48, "mean_absolute_difference_as_percent_of_the_mean_size": 53.6, "mean_absolute_difference_in_changes_between_members_as_percent_of_their_mean_size": 20.9}}}]}